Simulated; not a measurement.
{"case": "Be in place of Ga at the interface of Al(001) on GaAs(001), ending in As", "method": "The results below are calculated by density functional theory, and not measured. Each follows the name of its functional. The learned potential PET-MAD relaxed 54 starting structures. From its lowest and displacements of the best, r²SCAN in our DFT code (PAW, 500 eV, Gaussian smearing of 0.1 eV) relaxed 12 to 0.02 eV/Å on a shifted 3×3 k-mesh, and gave the listed sites' values on 5×5. The slab has a dipole correction. Its two ends are held, at the distance that PET-MAD's relaxation or else the clean cell gave, unless r²SCAN's stress across it was over 0.3 GPa and so reset that. HSE06, also in our DFT code, ran on the whole cell at r²SCAN's structures. Its value is its difference from r²SCAN on 3×3, added to r²SCAN's. Taking that on 2×2 instead moves the energies and shifts that are given by up to 0.02 eV. For 3 of HSE06's sites our DFT code warned that a state with a gap or unpaired electrons might lie lower, which wasn't pursued. Band edges are the bulk crystal's in the same functional, placed in the cell by the potential at its atoms. For the lower density, only each region's lowest site, and any undistorted rival of a distorted one, were relaxed again by r²SCAN in a wider cell, with spin where they had it and values on 3×3. The meshes leave a change of under about 0.03 eV between the densities unresolved. A site has spin only where a moment is given. Nothing has spin–orbit coupling.", "check_against_measurements": "Too few measurements were found to check this method on compounds: r²SCAN missed 5 measured shifts of the barrier, all but one by hydrogen at an unknown density, by 0.06 eV (root mean square), against 0.14 eV for guessing no change. At contacts on Si and Ge the same method failed its checks of both segregation energies and shifts. No measurement tested a segregation or partition energy at a contact on a compound, which site is lowest, the barriers themselves, or any value in HSE06 or at the lower density.", "numerical_checks": "In 24 cases at contacts, r²SCAN single points in VASP came within 0.08 eV of our DFT code's for one segregation energy each and any shift, and a finer k-mesh moved those by up to 0.04 eV. A longer search found no lower site for that energy but for a form of Se in Si that only a dense sheet can take. A slab thinner by a fifth moved four dopants' energies at one contact by up to 0.07 eV from the semiconductor's interior and 0.13 eV from the metal's.", "limits": "This is one ordered interface at 0 K, with one dopant atom in each cell. It has no steps, dislocations, vacancies, clusters or second phases, which can dominate a real sample, and nothing tests whether so much of the dopant would dissolve.", "interface": "Calculated figures here are r²SCAN's, unless another method is named. Al (fcc, space group Fm-3m, with a = 3.99 Å before straining) is laid with its (001) face on GaAs(001), and its [1 0 0] direction along the semiconductor's [1 1 0]. The semiconductor has r²SCAN's own lattice, and the contact is strained to fit it, by +0.4% both along that direction and across it. This orientation was picked because it fits a small cell, and needn't be the one in which a real film grows. The GaAs ends in a plane of 4 As. The next plane has 4 Al, and the one over it 8 Al. The bonds from the semiconductor to the contact, up to 1.2 times the sum of the covalent radii, are 8 As–Al of 2.50 Å. The slab has 29 Å of the semiconductor under 16 Å of the contact. The contact's far face is held on the strained crystal's sites, and is bare. Hydrogen closes 6 of the 8 bonds of the semiconductor's far face, and lone pairs fill the rest. The learned potential PET-MAD searched over where the contact begins and how the two lie, with single atoms of Al added or removed, and r²SCAN relaxed 10 of its lowest structures. The lowest of those was taken. Short anneals with that potential then found no lower arrangement of the same atoms. The search may have missed a lower structure, and kept only abrupt ones, so any mixing or further reaction of the two crystals is left out. The structure wasn't compared with a measured one.", "definitions": "The segregation energy is that of the cell with Be on the lowest site found at the interface, less that with it on the lowest found in one side's interior, both in place of Ga. It is negative where the dopant prefers the interface, which reaches from about 5.2 Å under the boundary to 3.7 Å over it. The boundary is the height at which GaAs, below, meets Al. The energies in sites count from that lowest site at the interface. Every cell is neutral and has one dopant, so in an interior too the dopants form a sheet. Its carriers can pass to the other side, 1 to 2 nm away, so that reference isn't a bulk crystal's at a set Fermi level. The shift is the doped cell's barrier for electrons less the clean cell's, from the electrostatic potential at the deep atoms of each side, so that it includes any band bending in the first 1 to 2 nm. The barrier for holes changes by as much the other way. A barrier lies between the Fermi level and a band edge of bulk GaAs, and is negative where the Fermi level is in that band. It wasn't tried in place of As or Al or as an interstitial, where it may lie lower.", "warnings": ["Some of these results are doubtful; see the notes after them."], "dopant_density_in_1e14_per_cm2": 1.56, "segregation_energy_eV": {"from the interior of GaAs": {"r2SCAN": -0.4, "HSE06": -0.5}}, "electron_barrier_shift_eV": {"r2SCAN": 0.45, "HSE06": 0.53}, "lowest_site_at_the_interface": {"relaxed_in": "r2SCAN", "place": "the second atomic layer of GaAs", "sort": "in place of Ga", "height_over_the_boundary_A": -2.2, "neighbours": "4 As at 2.28 to 2.32 Å", "replaces_atom": 74}, "barriers_eV": {"r2SCAN": {"clean": {"for electrons": 0.47, "for holes": 0.49}, "doped": {"for electrons": 0.92, "for holes": 0.04}}, "HSE06": {"clean": {"for electrons": 0.69, "for holes": 0.66}, "doped": {"for electrons": 1.22, "for holes": 0.13}}}, "at_a_lower_density_in_r2SCAN": {"dopant_density_in_1e14_per_cm2": 0.78, "segregation_energy_eV": {"from the interior of GaAs": null}, "electron_barrier_shift_eV": null, "neighbours_at_the_interface": "4 As at 2.28 to 2.31 Å"}, "sites": [{"relaxed_in": "r2SCAN", "place": "the interior of GaAs", "sort": "in place of Ga", "height_over_the_boundary_A": -13.5, "neighbours": "4 As at 2.29 to 2.30 Å", "replaces_atom": 39, "counts_as_the_interface": false, "energy_eV": {"r2SCAN": 0.4, "HSE06": 0.5}, "raises_the_upper_ends_levels_against_the_lowers_by_eV": {"r2SCAN": -0.56}}, {"relaxed_in": "r2SCAN", "place": "the sixth atomic layer of GaAs", "sort": "in place of Ga", "height_over_the_boundary_A": -7.8, "neighbours": "4 As at 2.29 to 2.30 Å", "replaces_atom": 43, "counts_as_the_interface": false, "energy_eV": {"r2SCAN": 0.27}, "raises_the_upper_ends_levels_against_the_lowers_by_eV": {"r2SCAN": -0.51}}, {"relaxed_in": "r2SCAN", "place": "the fourth atomic layer of GaAs", "sort": "in place of Ga", "height_over_the_boundary_A": -5.0, "neighbours": "4 As at 2.29 to 2.30 Å", "replaces_atom": 72, "counts_as_the_interface": true, "energy_eV": {"r2SCAN": 0.14, "HSE06": 0.19}, "electron_barrier_shift_eV": {"r2SCAN": 0.54, "HSE06": 0.71}}, {"relaxed_in": "r2SCAN", "place": "the second atomic layer of GaAs", "sort": "in place of Ga", "height_over_the_boundary_A": -2.2, "neighbours": "4 As at 2.28 to 2.32 Å", "replaces_atom": 74, "counts_as_the_interface": true, "energy_eV": {"r2SCAN": 0.0, "HSE06": 0.0}, "electron_barrier_shift_eV": {"r2SCAN": 0.45, "HSE06": 0.53}}], "change_in_an_electrons_potential_energy": {"about": "In r²SCAN, with the dopant on that lowest site: the median over the other atoms in slices of 4 Å, against the deep atoms of GaAs.", "height_over_the_boundary_A": [-29, -26, -22, -18, -14, -10, -6, -2, 2, 6, 10, 14, 17], "eV": [0.01, 0.0, 0.0, 0.0, 0.0, 0.01, 0.04, -0.05, -0.43, -0.46, -0.45, -0.45, -0.45]}, "why_null": ["For the lower density's energy from GaAs and the lower density's shift: the wider cell rearranged away from the dopant."], "structures": {"about": "Cartesian positions in Å, both relaxed in r²SCAN. The doped one has the lowest site at the interface, and began from PET-MAD's relaxed structure. Atoms count from 1.", "cell": [[8.0141, 0.0, 0.0], [0.0, 8.0141, 0.0], [0.0, 0.0, 59.9355]], "boundary_z": 36.67, "held_atoms": [1, 2, 8, 9, 15, 16, 22, 23, 29, 30, 31, 32, 33, 34, 122, 123, 127, 128, 132, 133, 137, 138, 142, 143, 147, 148, 152, 153, 157, 158], "clean": ["As 3.995 6.069 7.632", "Ga 6.172 2.026 9.239", "As 5.999 4.025 10.653", "Ga 8.002 7.999 12.073", "As 8.002 2.008 13.477", "Ga 2.000 6.017 14.912", "As 1.991 0.006 16.332", "As 3.995 1.874 8.020", "Ga 5.825 6.033 9.238", "As 5.998 0.018 10.654", "Ga 8.002 4.032 12.074", "As 8.002 6.016 13.508", "Ga 1.982 2.010 14.912", "As 1.991 4.013 16.332", "As 8.002 5.881 8.020", "Ga 1.818 2.026 9.239", "As 1.991 4.025 10.653", "Ga 3.995 0.025 12.075", "As 3.995 2.009 13.508", "Ga 5.989 6.017 14.912", "As 5.998 0.006 16.332", "As 8.002 2.061 7.632", "Ga 2.165 6.033 9.238", "As 1.992 0.018 10.654", "Ga 3.995 3.992 12.073", "As 3.995 6.015 13.478", "Ga 6.007 2.010 14.912", "As 5.998 4.013 16.332", "H 3.995 4.561 7.507", "H 3.995 0.508 7.383", "H 3.995 2.656 6.738", "H 8.002 6.661 6.736", "H 8.002 4.514 7.386", "H 8.002 0.553 7.507", "Ga 3.995 4.011 17.752", "As 3.994 6.016 19.169", "Ga 5.999 2.009 20.591", "As 5.998 4.013 22.011", "Ga 8.001 0.006 23.431", "As 8.001 2.009 24.850", "Ga 1.991 6.016 26.270", "As 1.990 0.006 27.690", "Ga 3.994 4.013 29.109", "Ga 3.995 0.008 17.752", "As 3.994 2.010 19.173", "Ga 5.997 6.017 20.591", "As 5.998 0.006 22.011", "Ga 8.001 4.013 23.431", "As 8.001 6.016 24.851", "Ga 1.990 2.009 26.270", "As 1.990 4.013 27.690", "Ga 3.994 0.006 29.109", "Ga 8.002 4.015 17.752", "As 8.001 6.017 19.173", "Ga 1.990 2.009 20.591", "As 1.991 4.013 22.011", "Ga 3.994 0.006 23.431", "As 3.994 2.009 24.851", "Ga 5.997 6.016 26.270", "As 5.997 0.006 27.690", "Ga 8.001 4.013 29.109", "Ga 8.002 0.004 17.751", "As 8.001 2.009 19.169", "Ga 1.992 6.017 20.591", "As 1.991 0.006 22.011", "Ga 3.994 4.013 23.431", "As 3.994 6.016 24.850", "Ga 5.998 2.009 26.270", "As 5.997 4.013 27.690", "Ga 8.001 0.006 29.109", "As 3.994 6.016 30.529", "Ga 5.997 2.009 31.949", "As 5.997 4.013 33.367", "Ga 8.000 0.005 34.785", "As 8.000 2.009 36.229", "Al 8.000 2.008 39.719", "Al 5.996 2.008 41.688", "Al 3.992 2.008 43.613", "Al 3.993 6.015 39.719", "Al 3.992 0.005 41.652", "Al 1.989 0.005 43.620", "Al 1.989 2.009 37.740", "As 3.994 2.009 30.529", "Ga 5.997 6.016 31.949", "As 5.997 0.006 33.367", "Ga 8.000 4.012 34.785", "As 8.000 6.016 36.229", "Al 5.996 0.005 39.626", "Al 5.996 6.015 41.688", "Al 3.992 6.015 43.613", "Al 5.996 4.012 39.626", "Al 3.992 4.012 41.652", "Al 1.989 4.012 43.620", "Al 1.989 6.016 37.740", "As 8.001 6.016 30.529", "Ga 1.990 2.009 31.949", "As 1.990 4.013 33.367", "Ga 3.993 0.005 34.785", "As 3.993 2.009 36.229", "Al 3.993 2.008 39.719", "Al 1.989 2.008 41.688", "Al 7.999 2.008 43.613", "Al 1.989 0.005 39.626", "Al 7.999 0.005 41.652", "Al 5.996 0.005 43.620", "Al 5.997 2.009 37.740", "As 8.001 2.009 30.529", "Ga 1.990 6.016 31.949", "As 1.990 0.006 33.367", "Ga 3.993 4.012 34.785", "As 3.993 6.016 36.229", "Al 1.989 4.012 39.626", "Al 1.989 6.015 41.688", "Al 7.999 6.015 43.613", "Al 8.000 6.015 39.719", "Al 7.999 4.012 41.652", "Al 5.996 4.012 43.620", "Al 5.996 6.016 37.740", "Al 5.996 2.008 45.585", "Al 3.992 2.008 47.532", "Al 1.988 2.008 49.483", "Al 7.998 2.008 51.447", "Al 6.001 2.008 53.435", "Al 3.992 0.005 45.579", "Al 1.988 0.005 47.539", "Al 7.999 0.005 49.479", "Al 5.995 0.004 51.447", "Al 3.997 0.004 53.435", "Al 5.996 6.015 45.585", "Al 3.992 6.015 47.532", "Al 1.988 6.015 49.483", "Al 7.998 6.015 51.447", "Al 6.001 6.015 53.435", "Al 3.992 4.012 45.579", "Al 1.988 4.012 47.539", "Al 7.999 4.012 49.479", "Al 5.995 4.011 51.447", "Al 3.997 4.011 53.435", "Al 1.988 2.008 45.585", "Al 7.999 2.008 47.532", "Al 5.995 2.008 49.483", "Al 3.991 2.008 51.447", "Al 1.994 2.008 53.435", "Al 7.999 0.005 45.579", "Al 5.995 0.005 47.539", "Al 3.991 0.005 49.479", "Al 1.988 0.004 51.447", "Al 8.004 0.004 53.435", "Al 1.988 6.015 45.585", "Al 7.999 6.015 47.532", "Al 5.995 6.015 49.483", "Al 3.991 6.015 51.447", "Al 1.994 6.015 53.435", "Al 7.999 4.012 45.579", "Al 5.995 4.012 47.539", "Al 3.991 4.012 49.479", "Al 1.988 4.011 51.447", "Al 8.004 4.011 53.435"], "doped": ["As 3.995 6.069 7.824", "Ga 6.172 2.026 9.431", "As 5.998 4.025 10.843", "Ga 8.002 7.998 12.260", "As 8.002 2.007 13.661", "Ga 2.000 6.015 15.093", "As 1.991 0.005 16.509", "As 3.995 1.874 8.212", "Ga 5.825 6.033 9.430", "As 5.998 0.017 10.843", "Ga 8.002 4.031 12.261", "As 8.002 6.015 13.692", "Ga 1.982 2.009 15.093", "As 1.991 4.012 16.510", "As 8.002 5.881 8.212", "Ga 1.818 2.026 9.431", "As 1.991 4.025 10.843", "Ga 3.995 0.024 12.261", "As 3.995 2.008 13.692", "Ga 5.989 6.015 15.093", "As 5.997 0.005 16.509", "As 8.002 2.061 7.824", "Ga 2.165 6.033 9.430", "As 1.991 0.017 10.843", "Ga 3.995 3.991 12.260", "As 3.995 6.014 13.661", "Ga 6.007 2.009 15.093", "As 5.998 4.012 16.510", "H 3.995 4.561 7.699", "H 3.995 0.508 7.575", "H 3.995 2.656 6.929", "H 8.002 6.661 6.928", "H 8.002 4.514 7.578", "H 8.002 0.553 7.699", "Ga 3.994 4.009 17.927", "As 3.994 6.015 19.342", "Ga 5.999 2.007 20.760", "As 5.998 4.011 22.177", "Ga 8.001 0.004 23.599", "As 8.000 2.010 25.016", "Ga 1.993 6.012 26.430", "As 1.993 0.004 27.843", "Ga 3.994 4.011 29.288", "Ga 3.994 0.007 17.927", "As 3.994 2.008 19.346", "Ga 5.997 6.015 20.761", "As 5.998 0.004 22.179", "Ga 8.000 4.012 23.595", "As 8.000 6.012 25.016", "Ga 1.992 2.010 26.431", "As 1.997 4.011 27.855", "Ga 3.993 0.004 29.264", "Ga 8.001 4.014 17.927", "As 8.001 6.015 19.345", "Ga 1.989 2.007 20.761", "As 1.989 4.011 22.177", "Ga 3.994 0.004 23.595", "As 3.994 2.009 25.011", "Ga 5.994 6.012 26.432", "As 5.995 0.004 27.845", "Ga 8.002 4.011 29.263", "Ga 8.001 0.002 17.926", "As 8.001 2.008 19.341", "Ga 1.991 6.015 20.761", "As 1.989 0.004 22.180", "Ga 3.993 4.011 23.592", "As 3.994 6.013 25.010", "Ga 5.994 2.010 26.432", "As 5.992 4.011 27.855", "Ga 8.002 0.004 29.257", "As 3.994 6.026 30.698", "Ga 6.005 1.962 32.106", "As 6.013 4.012 33.476", "Be 7.999 0.005 34.862", "As 8.001 1.894 36.206", "Al 8.000 2.012 39.721", "Al 5.993 2.012 41.692", "Al 3.992 2.012 43.614", "Al 3.993 6.020 39.690", "Al 3.992 0.006 41.652", "Al 1.990 0.007 43.626", "Al 1.951 2.006 37.713", "As 3.993 1.996 30.698", "Ga 6.006 6.063 32.107", "As 6.116 0.006 33.579", "Ga 8.002 4.011 34.915", "As 8.001 6.129 36.204", "Al 5.994 0.009 39.646", "Al 5.992 6.017 41.692", "Al 3.992 6.016 43.613", "Al 6.000 4.016 39.631", "Al 3.992 4.014 41.644", "Al 1.990 4.014 43.625", "Al 1.949 6.023 37.713", "As 8.001 6.017 30.675", "Ga 1.981 1.963 32.108", "As 1.977 4.013 33.478", "Ga 3.993 0.002 34.798", "As 3.995 1.997 36.295", "Al 3.993 2.013 39.691", "Al 1.992 2.011 41.693", "Al 7.999 2.010 43.614", "Al 1.992 0.008 39.645", "Al 8.000 0.007 41.658", "Al 5.995 0.007 43.625", "Al 6.037 2.002 37.715", "As 8.001 2.005 30.675", "Ga 1.981 6.062 32.107", "As 1.870 0.006 33.579", "Ga 3.996 4.010 34.849", "As 3.994 6.023 36.295", "Al 1.988 4.015 39.632", "Al 1.992 6.016 41.693", "Al 7.999 6.017 43.615", "Al 8.000 6.016 39.720", "Al 7.999 4.015 41.657", "Al 5.995 4.014 43.625", "Al 6.037 6.028 37.714", "Al 5.996 2.010 45.584", "Al 3.992 2.009 47.535", "Al 1.988 2.010 49.488", "Al 7.998 2.008 51.447", "Al 6.001 2.008 53.436", "Al 3.992 0.006 45.577", "Al 1.989 0.006 47.542", "Al 7.999 0.005 49.481", "Al 5.995 0.005 51.447", "Al 3.997 0.005 53.436", "Al 5.996 6.017 45.584", "Al 3.992 6.017 47.535", "Al 1.988 6.015 49.488", "Al 7.998 6.015 51.447", "Al 6.001 6.015 53.436", "Al 3.992 4.013 45.578", "Al 1.989 4.013 47.542", "Al 7.999 4.012 49.481", "Al 5.995 4.012 51.447", "Al 3.997 4.012 53.436", "Al 1.988 2.010 45.584", "Al 7.999 2.010 47.535", "Al 5.995 2.010 49.488", "Al 3.991 2.008 51.447", "Al 1.994 2.008 53.436", "Al 7.999 0.006 45.578", "Al 5.995 0.006 47.542", "Al 3.992 0.005 49.481", "Al 1.988 0.005 51.447", "Al 8.004 0.005 53.436", "Al 1.988 6.016 45.584", "Al 7.999 6.016 47.535", "Al 5.995 6.015 49.488", "Al 3.991 6.015 51.447", "Al 1.994 6.015 53.436", "Al 7.999 4.013 45.578", "Al 5.995 4.013 47.542", "Al 3.991 4.012 49.481", "Al 1.988 4.012 51.447", "Al 8.004 4.012 53.436"]}, "notes_on_the_results": {"warnings": ["In r²SCAN the Fermi level of the doped cell lies at or past a band edge of GaAs. Carriers then limit the shift, which depends on the method's gap and the slab's thickness.", "In r²SCAN a site about halfway to the interior of GaAs differs from the like site there by −0.13 eV, so that reference depends on its depth or its neighbours."]}, "run_times": ["r²SCAN relaxation in our DFT code, 14 runs (158 atoms): 257 to 574 s each on 16 vCPUs (AMD EPYC).", "search of the dopant's sites with the learned potential PET-MAD (158 atoms): 154 s on 16 vCPUs (AMD EPYC).", "r²SCAN single point in our DFT code, 16 runs (158 atoms): 64 to 650 s each on 16 vCPUs (AMD EPYC, Intel Xeon).", "HSE06 single point in our DFT code, 4 runs (158 atoms): 249 to 672 s each on 60 vCPUs (AMD EPYC, Intel Xeon).", "HSE06 single point in our DFT code, 4 runs (158 atoms): 121 to 228 s each on 32 vCPUs (AMD EPYC).", "r²SCAN relaxation in our DFT code, 6 runs (316 atoms): 408 to 555 s each on 32 vCPUs (AMD EPYC).", "r²SCAN single point in our DFT code, 3 runs (316 atoms): 181 to 391 s each on 32 vCPUs (AMD EPYC).", "r²SCAN band edges of a bulk crystal in our DFT code, 2 runs (2 atoms): 5 to 7 s each on 16 vCPUs (AMD EPYC).", "HSE06 band edges of a bulk crystal in our DFT code (2 atoms): 8 s on 16 vCPUs (AMD EPYC)."]}